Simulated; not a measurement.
{"formula": "ErSi2", "space_group": "P6/mmm", "property": "surface energy and work function", "of": {"face": "(0 0 0 1)", "termination": "half a plane of Si, with Er at 1.95 Å beneath it as cut"}, "method": {"name": "r²SCAN on a slab", "program": "our DFT code", "known_error": "In our r²SCAN tests, work functions were 0.2 eV too low on average and up to 0.7 (37 faces of 16 crystals), and five elements' mean surface energies within 21% of measurement; compounds' are untested."}, "notes": ["The surface stress is rough: in our test on one face of a metal, it went from 0.8 to 1.9 N/m with the mesh and the thickness.", "The cut leaves half of one plane on each side, and a face that ends in a whole plane can have very different values.", "The cut breaks 42.2 Er–Si (3.05 Å) and 7.0 Si–Si (2.34 Å) bonds per nm², for the two new faces together.", "The slab is bare and stoichiometric. A learned potential (PET-OMat) chose its cut and starting positions, from which r²SCAN relaxed it. A reconstruction may have been missed, and no other thickness was tried.", "The remaining notes are on the crystal's structure and ground state.", "A real form can lie above another if it is made at high pressure or temperature. DFT can also misrank two forms, as r²SCAN puts rutile above anatase, and hcp Co above bcc.", "Er is calculated as trivalent, with its 4f electrons held in the core, so their moment and levels are left out. Its PAW file is pslibrary's, regenerated with an added f projector that was set by agreement with VASP."], "structure": {"cell": {"a": 4.053, "c": 3.898}, "sites": [["Er", "1a", 0, 0, 0], ["Si", "2d", "1/3", "2/3", 0.5]], "relaxed_in": "r²SCAN", "starting_structure": "a calculated one from the Materials Project", "slab": {"atoms": 24, "thickness_A": 15.6, "surface_cell": {"a": 4.05, "b": 7.02, "gamma": 90.0}}}, "values": {"surface_energy_J_per_m2": 1.17, "work_function_eV": 4.82, "tensile_surface_stress_averaged_over_directions_N_per_m": 1.8, "outer_atoms_move_out_from_slab_middle_A": {"Si": -0.15}}, "ground_state": {"method": "r²SCAN", "program": "our DFT code", "energy_above_hull_meV_per_atom": 110, "magnetic_order_without_4f_moments": "none"}, "notes_on_the_results": {"notes": ["Another cut of this face gives 1.39 J/m², as the mean of its two sides.", "The remaining notes are on the crystal's structure and ground state.", "Another structure of this formula, one from the Materials Project in space group I4_1/amd, lies 14 meV per atom below the crystal."]}, "run_times": {"this_property": ["The learned potential PET-OMat, first guess at the structure, which DFT may not use (3 atoms): 10 s on 4 vCPUs (AMD EPYC).", "The learned potential PET-OMat, screening and relaxations of candidate slabs, 3 runs (at most 112 atoms): from 25 s (1 face) to 1.7 min (12 faces) on 16 vCPUs (AMD EPYC), summing to 2.6 min.", "Our DFT code, r²SCAN relaxation in a fixed cell, 4 runs (cell with vacuum): from 10 s (12 atoms, 81 k-points, 3 steps) to 22 s (24 atoms, 54 k-points, 4 steps) on 16 vCPUs (AMD EPYC), summing to 63 s.", "Our DFT code, r²SCAN single point, 4 runs: from 7 s (6 atoms, 1,904 k-points) to 21 s (24 atoms, 112 k-points, cell with vacuum) on 16 vCPUs (AMD EPYC), summing to 56 s.", "Our DFT code, r²SCAN single point, 4 runs: from 7 s (3 atoms, 3,332 k-points) to 46 s (3 atoms, 4,900 k-points) on 4 vCPUs (AMD EPYC), summing to 1.7 min.", "Together these used 80 vCPU-minutes.", "These runs were for 4 cuts of its faces together."]}}